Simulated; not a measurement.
{"formula": "Mg3N2", "space_group": "Ia-3", "property": "surface energy and band edges", "of": {"face": "(1 1 1)", "termination": "3 Mg, with 3 Mg at 0.24 Å and 6 Mg at 0.43 Å beneath it as cut"}, "method": {"name": "r²SCAN on a slab, with HSE06 for the band edges that are marked so", "program": "dft", "known_error": "In our tests on ten faces, ionisation energies were on average 0.4 eV off in HSE06 and 0.8 in r²SCAN, and up to 1.1 and 1.7 too low (MgO), and seven faces' affinities 0.3 and 0.4 eV off on average, and up to 0.9 and 1.2; the surface energy is untested."}, "notes": ["The band edges are the crystal's own, and leave out the face's states in the gap.", "The cut breaks 14.0 Mg–N (2.08 to 2.17 Å) bonds per nm², for the two new faces together.", "The slab is bare and stoichiometric. A learned potential (PET-OMat) chose its cut and starting positions, from which r²SCAN relaxed it, with its middle held. A reconstruction may have been missed.", "The remaining notes are on the crystal's structure and ground state.", "The gap in r²SCAN is typically 20 to 30% too narrow, by our tests."], "structure": {"cell": {"a": 9.932}, "sites": [["Mg", "48e", 0.0978, 0.139, 0.6323], ["N", "8a", 0, 0, 0], ["N", "24d", 0.2808, 0, 0.25]], "relaxed_in": "r²SCAN", "starting_structure": "a calculated one from the Materials Project", "slab": {"atoms": 240, "thickness_A": 17.2, "surface_cell": {"a": 14.05, "b": 14.05, "gamma": 60.0}}}, "values": {"surface_energy_J_per_m2": 1.24, "ionisation_energy_eV": 3.74, "electron_affinity_eV": 1.52, "ionisation_energy_hse06_eV": 4.08, "electron_affinity_hse06_eV": 1.33, "gap_at_face_eV": 1.18, "filled_surface_states_above_valence_top_eV": 0.23, "empty_surface_states_below_conduction_bottom_eV": 0.8, "tensile_surface_stress_averaged_over_directions_N_per_m": 0.9, "outer_atoms_move_out_from_slab_middle_A": {"Mg": -0.14}}, "ground_state": {"method": "r²SCAN", "program": "dft", "energy_above_hull_meV_per_atom": 0, "magnetic_order": "none"}, "run_times": {"this_property": ["The learned potential PET-OMat, first guess at the structure, which DFT may not use (40 atoms): 13 s on 4 vCPUs (AMD EPYC).", "The learned potential PET-OMat, screening and relaxations of candidate slabs, 6 runs: from 9 s (at most 128 atoms) to 9.5 min (at most 200 atoms, 6 faces) on 16 vCPUs (AMD EPYC), summing to 19 min.", "r²SCAN relaxation in a fixed cell, 6 runs (cell with vacuum): from 27 s (80 atoms, 4 k-points, 4 steps) to 2.7 min (320 atoms, 2 k-points, 4 steps) on 16 vCPUs (AMD EPYC), summing to 8.0 min.", "r²SCAN single point, 15 runs: from 15 s (80 atoms, 4 k-points, cell with vacuum) to 9.6 min (200 atoms, 28 k-points, cell with vacuum) on 16 vCPUs, summing to 25 min.", "r²SCAN single point, 2 runs (40 atoms, 36 k-points): 32 to 33 s each on 4 vCPUs (Intel Xeon).", "r²SCAN single point with band energies, 3 runs (cell with vacuum): from 2.5 min (240 atoms, 4 k-points, bands at 6 k-points) to 6.5 min (320 atoms, 3 k-points, bands at 9 k-points) on 16 vCPUs (AMD EPYC), summing to 12 min.", "r²SCAN single point with band energies (40 atoms, 3×3×3 k-mesh, bands at 1 k-point): 5 s on 4 vCPUs (AMD EPYC).", "HSE06 single point with band energies (40 atoms, 3×3×3 k-mesh, bands at 1 k-point): 41 s on 16 vCPUs (AMD EPYC).", "HSE06 single point, 2 runs (cell with vacuum): 9.4 min (160 atoms, 1 k-point) and 27 min (80 atoms, 4 k-points) on 16 vCPUs (AMD EPYC).", "HSE06 single point, out of memory (200 atoms, 2 k-points, cell with vacuum): 68 s on 16 vCPUs (AMD EPYC).", "Together these used 27 vCPU-hours.", "These runs were for 4 cuts of its faces together."]}}